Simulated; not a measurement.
{"formula": "CaMn5P3", "space_group": "Cmcm", "property": "magnetic ground state among collinear orders", "method": {"name": "r²SCAN", "program": "dft", "known_error": "On metals of V to Ni other than oxides and halides in our tests, it told rightly whether a magnet has a net moment or is an antiferromagnet in 82 of 96, made strong magnets' net moments 14% too large on average, and gave moments to 13 of 22 that have no magnetic order. Its competing phases and elements may have used any of our builds. Put on one zero, their energies agreed within 0.13 meV per atom in nine of ten, but about one magnetic run in fifty ended in another state."}, "notes": ["The moments are spins alone, and a site's is that within a sphere whose radius is about 0.4 of its atom's shortest bond.", "A label such as Mn1 counts that element's sites, in the structure's order.", "The polarisation is averaged over about 0.1 eV.", "Moments that are too large can reverse the polarisation's sign, as they do in iron.", "In our tests r²SCAN made most magnetic metals' net moments too large, a few by over half. A weak moment can be several times too large, and even a large one may not be real.", "r²SCAN's large moments on Mn made several metals' volumes over 5% too large in our tests."], "caution": "Some of these results are doubtful; see the notes after them.", "structure": {"cell": {"a": 3.751, "b": 12.588, "c": 11.638}, "sites": [["Ca", "4c", 0, 0.1707, 0.25], ["Mn", "4a", 0, 0, 0], ["Mn", "8f", 0, 0.1953, 0.5587], ["Mn", "8f", 0, 0.4456, 0.1435], ["P", "4c", 0, 0.8719, 0.25], ["P", "8f", 0, 0.3803, 0.5547]], "relaxed_in": "r²SCAN", "starting_structure": "a calculated one from the Alexandria database"}, "values": {"magnetic_order": "ferrimagnetic", "kind_of_order_is_decided_in_this_method": false, "net_moment_μB_per_formula_unit": 3.1, "magnetisation_T": 0.26, "site_moments_μB": {"Mn1": 3.2, "Mn2": [3.03, -3.08], "Mn3": [3.01, -3.16]}, "spin_polarisation_at_fermi_level_percent": 26, "list_of_orders": [{"order": "the ground state's order (spins opposed in all of the Mn3–Mn3 pairs at 2.48 Å, half of the Mn1–Mn2 pairs at 2.55 Å, half of the Mn1–Mn3 pairs at 2.60 Å and none of the Mn1–Mn1 pairs at 5.82 Å)", "energy_meV_per_magnetic_atom": -194}, {"order": "spins opposed in all of the Mn3–Mn3 pairs at 2.48 Å, half of the Mn1–Mn2 pairs at 2.55 Å, half of the Mn1–Mn3 pairs at 2.60 Å and all of the Mn1–Mn1 pairs at 5.82 Å", "energy_meV_per_magnetic_atom": -192}, {"order": "spins opposed in all of the Mn3–Mn3 pairs at 2.48 Å, none of the Mn1–Mn2 pairs at 2.55 Å, all of the Mn1–Mn3 pairs at 2.60 Å and all of the Mn1–Mn1 pairs at 5.82 Å", "energy_meV_per_magnetic_atom": -177}, {"order": "parallel spins", "energy_meV_per_magnetic_atom": 0}]}, "ground_state": {"method": "r²SCAN", "program": "dft", "energy_above_hull_meV_per_atom": 89}, "notes_on_the_results": {"notes": ["By their coarse meshes of k-points, the list's energies can be several meV off.", "The magnetic order is undecided, since the lowest states are too close to rank with confidence. One of them has opposed spins and no net moment, and the values are for another. Spins are opposed in all of the Mn3–Mn3 pairs at 2.48 Å and in half of the Mn1–Mn2 pairs at 2.55 Å.", "This is the lowest state found from 101 collinear starts. The list's distances and energies, per Mn, are from rougher runs with fewer k-points, on one structure close to the final one. With the two compared states relaxed and with the full k-points, this state lies 111 meV per Mn below parallel spins. The list leaves out further states, from −169 up.", "By our own fit to the orders' energies, the couplings compete. So a non-collinear order, which this search leaves out, may be lower.", "In its magnetic order, a distortion shifts atoms by up to 0.06 Å, which is averaged out in the structure that is given."]}}